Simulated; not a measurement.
{"formula": "Ce2Ti2SiO9", "space_group": "C2/m", "property": "magnetic ordering temperature, exchange couplings and magnons", "method": {"name": "r²SCAN+U (U = 1 eV on Ce and 1.4 eV on Ti) fit to collinear orders' energies, with a classical Monte Carlo", "program": "The DFT code and UppASD 6.0.2", "known_error": "Our tests had too few crystals with such spins to give its error."}, "notes": ["These values belong to the calculated collinear order, which may well not be the real one, and another order would have others.", "The couplings are from the energies of collinear orders, with the relaxed crystal held. 13 runs were made, in cells of up to 56 atoms. The k-meshes have 30 to 60 points.", "The Curie–Weiss temperature is much rougher than an ordering temperature, and can have the wrong sign where couplings compete.", "With the same couplings, quantum spins S would have mean-field and Curie–Weiss temperatures (S + 1)/S times as large as these classical ones.", "With a U the couplings and magnons may still be too strong. Classical spins order too low, which can hide that in the temperature.", "An element's sites are numbered as they come in the structure.", "The remaining notes are on the crystal's structure and ground state.", "In our tests on UO₂, CeO₂ and CeF₃, the gap in r²SCAN+U was about 1 to 3 eV too narrow (against the measured gaps in Chen and Kaltsoyannis, J. Phys. Chem. C 126, 11426, 2022; Lukens et al., Chemical Science, 2023; and Itoh et al., Journal of Luminescence, 2009).", "r²SCAN+U can choose the wrong magnetic order, or give one to a crystal that really has none."], "caution": "The crystal's structure or ground state is in some doubt; see the notes after the results.", "structure": {"cell": {"a": 16.933, "b": 5.741, "c": 7.61, "beta": 111.17}, "sites": [["Ce", "4i", 0.1045, 0, 0.6929], ["Ce", "4i", 0.2102, 0, 0.3031], ["Ti", "4g", 0, 0.2422, 0], ["Ti", "4i", 0.4172, 0, 0.549], ["Si", "4i", 0.3371, 0, 0.0205], ["O", "4h", 0, 0.2759, 0.5], ["O", "4i", 0.0236, 0, 0.1796], ["O", "4i", 0.2427, 0, 0.8722], ["O", "4i", 0.3466, 0, 0.2391], ["O", "4i", 0.473, 0, 0.8137], ["O", "8j", 0.1183, 0.2576, 0.0154], ["O", "8j", 0.1614, 0.2586, 0.4816]], "relaxed_in": "r²SCAN+U (U = 1 eV on Ce and 1.4 eV on Ti)", "starting_structure": "a calculated one from the Materials Project"}, "values": {"neel_temperature_K": null}, "ground_state": {"method": "r²SCAN+U", "program": "dft", "energy_above_hull_meV_per_atom": 1, "magnetic_order": "antiferromagnetic", "kind_of_order_is_decided_in_this_method": false}, "notes_on_the_results": {"notes": ["Because of the f moments of Ce, none of the figures below is given as a value.", "They are fitted to E = −Σ J e·e over pairs of unit vectors, so a positive J favours parallel spins. There are 7 couplings, out to 5.7 Å, which take in those of longer bonds. Of the couplings, 2 are too small to tell from none, and taken as none. The fit misses the energies by 0.01 meV per spin, where those energies span 0.31 meV per spin. The spins are Ce1 1.0 and Ce2 1.0 μB, by the orders' net moments. Spin–orbit coupling is left out, and the functional describes the f moments of Ce badly, so what follows may be far from the truth.", "The chief couplings in meV, each with the first atom's number of such neighbours and how their spins lie: Ce1–Ce1 −0.22 (1 at 3.69 Å, opposed); Ce1–Ce2 +0.02 (1 at 3.98 Å, parallel), +0.03 (2 at 4.24 Å, opposed), +0.05 (1 at 4.33 Å, parallel); Ce2–Ce2 −0.13 (2 at 4.01 Å, opposed).", "All of one atom's couplings add up to: Ce1 +0.24, Ce2 +0.27 meV. In such a sum each counts as positive where it favours this order. In the model, parallel spins lie 0.19 meV per spin above this order, with the structure held.", "Cooled in UppASD, the model ends in another collinear order, 0.03 meV per spin below this order. That gain is 20.7% of the cooled state's energy. In that state the Ce1–Ce2 pairs at 3.98 Å that are parallel in this order have a mean cosine of −1.00, and the Ce1–Ce2 pairs at 4.24 Å that are opposed in this order have a mean cosine of +1.00.", "In a classical Monte Carlo (UppASD) the cooled state orders at 0.57 K, against 1.2 K in mean field. That state isn't the collinear order that was calculated. The Curie–Weiss temperature is −0.46 K.", "The remaining notes are on the crystal's structure and ground state.", "The magnetic order is undecided, since the lowest states are too close to rank with confidence."]}, "run_times": {"this_property": ["r²SCAN+U single point, 13 runs (spin-polarised): from 55 s (28 atoms, 60 k-points) to 6.2 min (56 atoms, 36 k-points) on 16 vCPUs (AMD EPYC), summing to 36 min.", "UppASD, classical Heisenberg Monte Carlo temperature scan with the model's ground state (4 spins and 11 couplings per cell, supercells of some thousands of spins): 31 s on 16 vCPUs (AMD EPYC).", "Together these used 9.6 vCPU-hours."]}}